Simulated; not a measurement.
{"material": "amorphous SiO₂/largely crystalline HfO₂ with an oxide layer of 75% U and 25% Be", "family": "dipole layers between amorphous silica and largely crystalline hafnia", "design": {"dopant": "Be", "codopant": "U", "share": 75}, "added_cations_1e14_per_cm2": {"Be": 1.81, "U": 5.44}, "method": "Learned potentials made this structure. NEP89 quenched the two films, and PET-MAD relaxed them, and then, with every mass set to 25 u, melted the middle of the stack at 5000 K, held it at 3200 K for 4.5 ps, cooled it to 1400 K in 9 ps and then to 100 K, and relaxed it. r²SCAN at 500 eV (PAW, Γ point, dipole correction) then relaxed it for up to 12 steps, towards 0.12 eV/Å. Atoms tagged 0 stayed where the potentials put them, and those tagged 2 moved as one body. The undoped stacks' and crystalline oxides' values were calculated beforehand in the DFT code, with the same PAW files. A threshold shift is the vacuum step of a blank, which is the same stack with a layer of HfO₂, less this stack's.", "check_against_measurements": "This method missed its check: for six elements, differences between mean shifts were 0.32 V off, where 0.25 was allowed and predicting no change gives 0.44. That supports a large change's direction, and not its size. The other quantities are unchecked. No measured shift was compared for Be. No measured shift was compared for U.", "limits": "There is no silicon channel, gate metal or fixed charge, and the layer was put at the interface by hand. The potentials have no explicit long-range electrostatics. PET-MAD's energies favour large dipoles more than r²SCAN's do, so it probably exaggerates differences between layers. The slab's free faces can set its gap. The melt's height is fixed by an assumed volume for each oxide, which the added thickness mostly repeats.", "note": "This is one small glass. Its step scatters from glass to glass by 0.6 to 1.2 V, depending on the layer, so only the mean of many is a prediction. A state's shares are as the DFT code divides it among the atoms, and another division would give other shares.", "zero_of_the_shifts": "The blank only adds HfO₂ to HfO₂, which should shift nothing, yet its vacuum step lies 0.26 ± 0.05 V from that of the stack with no layer, for an unknown cause. So the zero of these shifts is unsure by about that much, and those from the blank were mostly more negative than the measured ones. This layer's mean shift is negative from the blank and positive from the stack with no layer, so the calculation doesn't show which way it moves a threshold.", "threshold_shift_of_all_cells_V": {"mean": -0.044, "standard_error": 0.062, "cells": 123, "mean_from_the_stack_with_no_layer": 0.228}, "r2SCAN": {"vacuum_step_hafnia_less_silica_eV": -1.473, "slab_gap_eV": 1.526, "highest_filled_state_shares": {"O": 0.94, "Si": 0.03, "Hf": 0.0, "U": 0.0, "Be": 0.02}, "lowest_empty_state_shares": {"O": 0.12, "Si": 0.0, "Hf": 0.01, "U": 0.86, "Be": 0.0}, "threshold_shift_V": -0.352, "largest_force_left_eV_per_angstrom": 0.175, "dopants": {"Be": {"effective_coordination_number": 3.11, "oxygen_bond_angstrom": 1.551, "share_of_its_oxygens_on_Si": 0.57, "share_of_its_oxygens_on_Hf": 0.29}, "U": {"effective_coordination_number": 4.95, "oxygen_bond_angstrom": 2.047, "share_of_its_oxygens_on_Si": 0.1, "share_of_its_oxygens_on_Hf": 0.84}}, "Si_O_Si_bridges": 42, "oxygens_on_one_Si": 12, "O_O_bonds": 0}, "structure_from_the_learned_potentials": {"cell_angstrom": [10.5, 10.5, 30.0], "elements": "O Si O O O O O O Si Si O O O Si O O O Si O O Si O O O Si Si O Si Si Si Si O O O O O O Si Si O Si O Si O O O O O Si Si O O O Si O O O Si O O Si O Si O O Si Si O O O O O Hf O O O Hf O O O O O O O O O Hf O Hf O O O O O O O Hf O O O O O Hf O Hf O O O Hf O Hf Hf Hf O O O Hf O Hf Hf O O O Hf Hf O Hf O Hf O O Hf O O O Hf O Hf Hf Hf O Hf O O O U O O Be Be O O O U O O O O U O O U U O O O O O O O U O", "tags": "1100001100011111010100011011000110001000100101011100010010010101011010002121112222112222121221221112211112122222121211112112212221221111121221111111111111111111111111111111", "positions_angstrom": [[5.613, 3.856, 12.222], [0.814, 1.128, 9.495], [7.84, 9.416, 5.863], [8.157, 5.403, 7.652], [1.144, 0.239, 6.11], [3.814, 4.537, 5.85], [7.335, 0.575, 12.474], [6.633, 1.045, 9.924], [5.002, 1.686, 6.385], [2.759, 5.348, 6.813], [5.724, 2.92, 5.639], [3.931, 1.447, 11.866], [4.308, 10.304, 9.776], [3.36, 0.115, 11.072], [9.945, 6.611, 11.868], [6.55, 9.16, 10.752], [7.448, 3.324, 9.161], [10.019, 3.41, 11.267], [1.737, 1.59, 8.232], [3.567, 9.334, 12.041], [8.158, 5.497, 6.025], [0.932, 2.723, 5.912], [3.029, 6.828, 6.231], [9.402, 4.625, 10.175], [9.959, 8.195, 11.941], [9.995, 9.21, 8.915], [9.907, 8.681, 10.388], [8.266, 1.715, 13.143], [6.322, 9.556, 6.429], [4.019, 7.942, 6.847], [8.679, 4.283, 8.703], [5.266, 5.667, 10.192], [0.38, 4.172, 12.35], [1.177, 5.092, 6.712], [6.14, 9.698, 8.047], [0.122, 8.522, 5.867], [4.395, 0.87, 18.529], [4.744, 5.787, 8.709], [5.435, 4.437, 6.094], [9.903, 0.354, 8.965], [5.954, 5.344, 11.641], [5.652, 0.36, 5.769], [0.051, 3.935, 6.49], [5.232, 6.477, 12.596], [9.838, 3.474, 7.884], [4.79, 3.033, 10.062], [8.956, 8.503, 7.903], [1.835, 0.332, 10.504], [9.589, 0.38, 15.246], [6.086, 2.422, 9.289], [4.578, 7.365, 8.284], [5.369, 8.294, 6.015], [9.338, 4.465, 5.536], [7.173, 9.493, 12.228], [8.583, 6.984, 5.625], [2.973, 9.179, 6.756], [0.324, 2.418, 10.321], [1.333, 9.26, 6.714], [5.412, 1.902, 7.93], [9.632, 1.033, 13.769], [9.041, 8.372, 6.281], [6.228, 8.902, 13.427], [1.845, 1.586, 6.612], [8.555, 8.764, 12.556], [5.596, 4.886, 7.656], [4.295, 3.028, 11.648], [5.907, 10.131, 9.596], [3.397, 1.702, 6.202], [0.637, 8.722, 12.853], [3.217, 5.222, 8.396], [0.969, 8.95, 8.27], [6.674, 5.241, 5.395], [6.355, 7.82, 24.178], [3.575, 5.358, 15.078], [10.311, 6.081, 24.552], [3.682, 6.135, 20.851], [6.967, 2.688, 16.231], [9.001, 2.495, 20.883], [2.253, 9.577, 24.599], [5.058, 9.568, 24.548], [2.572, 4.322, 22.775], [10.352, 4.333, 22.588], [3.989, 2.635, 20.875], [5.221, 8.067, 19.582], [2.254, 6.071, 24.593], [7.827, 0.823, 22.788], [6.353, 0.82, 24.175], [7.499, 9.573, 24.605], [5.545, 4.151, 20.488], [10.358, 0.824, 22.592], [2.561, 10.334, 16.396], [10.304, 2.584, 24.542], [2.577, 0.822, 22.784], [5.2, 7.482, 15.407], [5.108, 7.814, 22.59], [7.83, 7.827, 22.794], [6.868, 7.814, 20.653], [9.855, 0.018, 19.026], [8.737, 2.716, 11.952], [5.101, 4.319, 22.582], [2.247, 2.576, 24.594], [0.963, 3.821, 15.1], [4.963, 0.821, 20.481], [7.959, 4.593, 19.082], [10.245, 7.547, 16.053], [10.36, 7.838, 22.599], [0.343, 8.426, 17.834], [7.824, 4.328, 22.782], [3.692, 6.071, 23.065], [7.495, 2.573, 24.594], [8.942, 6.077, 23.078], [1.104, 4.325, 24.172], [3.653, 2.669, 17.934], [5.107, 0.816, 22.587], [1.739, 1.841, 17.908], [5.057, 6.064, 24.544], [7.987, 5.6, 17.357], [8.059, 10.415, 15.526], [9.451, 4.344, 20.34], [6.801, 8.895, 15.447], [5.052, 2.572, 24.541], [3.791, 9.688, 21.013], [6.472, 5.947, 20.857], [1.11, 7.827, 24.182], [1.104, 0.826, 24.176], [2.442, 4.254, 17.259], [3.693, 9.572, 23.07], [7.5, 6.07, 24.603], [8.937, 2.577, 23.068], [8.715, 9.142, 20.979], [10.309, 9.585, 24.563], [3.688, 2.573, 23.064], [0.267, 3.91, 18.957], [7.549, 1.668, 17.861], [6.464, 2.375, 20.328], [1.831, 4.885, 13.482], [2.649, 9.342, 18.739], [6.35, 4.321, 24.17], [8.069, 1.083, 19.634], [8.946, 9.577, 23.082], [2.578, 7.825, 22.787], [0.779, 0.082, 17.556], [6.61, 4.687, 16.105], [2.761, 8.512, 14.559], [6.002, 9.1, 17.373], [3.296, 7.806, 19.869], [10.047, 5.957, 17.283], [8.232, 7.419, 15.934], [1.42, 7.695, 13.639], [8.898, 5.785, 11.276], [8.884, 3.784, 16.639], [0.022, 9.596, 15.642], [7.468, 2.409, 14.352], [4.652, 5.713, 16.642], [10.196, 1.393, 16.383], [9.266, 6.273, 20.924], [7.476, 5.665, 11.585], [3.518, 7.141, 17.659], [4.122, 7.849, 13.462], [3.075, 3.865, 12.295], [6.043, 6.348, 17.784], [0.489, 3.747, 16.975], [4.184, 9.593, 16.99], [4.67, 4.243, 18.704], [4.932, 2.642, 16.453], [6.662, 10.249, 20.182], [8.133, 7.638, 18.975], [5.122, 10.186, 15.359], [1.234, 7.514, 20.244], [2.439, 6.681, 12.809], [9.941, 8.146, 19.744], [0.769, 6.624, 14.667]]}, "structure_after_r2SCAN": {"cell_angstrom": [10.5, 10.5, 30.0], "elements": "O Si O O O O O O Si Si O O O Si O O O Si O O Si O O O Si Si O Si Si Si Si O O O O O O Si Si O Si O Si O O O O O Si Si O O O Si O O O Si O O Si O Si O O Si Si O O O O O Hf O O O Hf O O O O O O O O O Hf O Hf O O O O O O O Hf O O O O O Hf O Hf O O O Hf O Hf Hf Hf O O O Hf O Hf Hf O O O Hf Hf O Hf O Hf O O Hf O O O Hf O Hf Hf Hf O Hf O O O U O O Be Be O O O U O O O O U O O U U O O O O O O O U O", "tags": "1100001100011111010100011011000110001000100101011100010010010101011010002121112222112222121221221112211112122222121211112112212221221111121221111111111111111111111111111111", "positions_angstrom": [[5.512, 3.862, 12.241], [0.779, 1.155, 9.477], [7.84, 9.416, 5.863], [8.157, 5.403, 7.652], [1.144, 0.239, 6.11], [3.814, 4.537, 5.85], [7.135, 0.515, 12.435], [6.607, 1.046, 9.923], [5.002, 1.686, 6.385], [2.759, 5.348, 6.813], [5.724, 2.92, 5.639], [3.858, 1.502, 11.843], [4.276, 10.32, 9.78], [3.308, 0.186, 11.039], [9.901, 6.62, 11.881], [6.505, 9.114, 10.683], [7.448, 3.324, 9.161], [9.885, 3.367, 11.256], [1.737, 1.59, 8.232], [3.475, 9.423, 12.054], [8.158, 5.497, 6.025], [0.932, 2.723, 5.912], [3.029, 6.828, 6.231], [9.32, 4.634, 10.204], [9.929, 8.206, 11.934], [9.995, 9.21, 8.915], [9.931, 8.684, 10.387], [8.072, 1.661, 13.079], [6.322, 9.556, 6.429], [4.019, 7.942, 6.847], [8.679, 4.283, 8.703], [5.34, 5.657, 10.164], [0.212, 4.132, 12.358], [1.177, 5.092, 6.712], [6.14, 9.698, 8.047], [0.122, 8.522, 5.867], [4.017, 0.732, 18.213], [4.744, 5.787, 8.709], [5.435, 4.437, 6.094], [9.903, 0.354, 8.965], [5.898, 5.346, 11.67], [5.652, 0.36, 5.769], [0.051, 3.935, 6.49], [5.022, 6.425, 12.534], [9.838, 3.474, 7.884], [4.778, 3.053, 10.038], [8.956, 8.503, 7.903], [1.785, 0.364, 10.496], [9.354, 0.295, 15.166], [6.082, 2.431, 9.282], [4.578, 7.365, 8.284], [5.369, 8.294, 6.015], [9.338, 4.465, 5.536], [7.102, 9.431, 12.164], [8.583, 6.984, 5.625], [2.973, 9.179, 6.756], [0.241, 2.425, 10.306], [1.333, 9.26, 6.714], [5.412, 1.902, 7.93], [9.423, 0.951, 13.697], [9.041, 8.372, 6.281], [6.17, 8.733, 13.306], [1.845, 1.586, 6.612], [8.517, 8.79, 12.503], [5.596, 4.886, 7.656], [4.21, 3.078, 11.594], [5.876, 10.141, 9.575], [3.397, 1.702, 6.202], [0.563, 8.739, 12.9], [3.217, 5.222, 8.396], [0.969, 8.95, 8.27], [6.674, 5.241, 5.395], [5.94, 7.808, 23.835], [3.312, 5.134, 14.92], [9.896, 6.07, 24.209], [3.285, 6.108, 20.552], [6.696, 2.592, 16.164], [8.662, 2.443, 20.601], [1.838, 9.566, 24.256], [4.643, 9.558, 24.205], [2.157, 4.311, 22.432], [9.938, 4.322, 22.246], [3.598, 2.586, 20.233], [4.799, 7.999, 19.26], [1.839, 6.06, 24.25], [7.413, 0.812, 22.444], [5.939, 0.809, 23.832], [7.085, 9.562, 24.262], [5.434, 4.162, 20.174], [9.944, 0.813, 22.249], [2.249, 10.7, 16.017], [9.889, 2.573, 24.2], [2.163, 0.811, 22.441], [4.997, 7.3, 15.176], [4.694, 7.803, 22.247], [7.416, 7.816, 22.451], [6.46, 7.862, 20.341], [9.631, -0.064, 18.904], [8.584, 2.659, 11.902], [4.686, 4.308, 22.239], [1.833, 2.565, 24.251], [0.727, 3.758, 14.981], [4.585, 0.72, 20.143], [7.452, 4.505, 18.962], [9.958, 7.445, 15.864], [9.946, 7.827, 22.256], [-0.124, 8.242, 17.727], [7.41, 4.317, 22.439], [3.277, 6.06, 22.722], [7.08, 2.562, 24.25], [8.528, 6.066, 22.735], [0.689, 4.314, 23.829], [3.31, 2.671, 18.041], [4.692, 0.804, 22.244], [1.395, 1.828, 17.91], [4.642, 6.054, 24.201], [7.685, 5.538, 17.181], [7.827, 10.29, 15.424], [9.1, 4.288, 20.098], [6.556, 8.787, 15.356], [4.638, 2.561, 24.198], [3.317, 9.641, 20.63], [6.136, 5.997, 20.647], [0.695, 7.816, 23.839], [0.69, 0.815, 23.834], [2.148, 4.165, 17.147], [3.279, 9.561, 22.728], [7.085, 6.059, 24.26], [8.523, 2.566, 22.726], [8.302, 9.244, 20.671], [9.895, 9.574, 24.22], [3.273, 2.562, 22.721], [-0.052, 3.904, 18.792], [7.293, 1.48, 17.743], [6.134, 2.236, 20.134], [1.708, 4.897, 13.404], [2.193, 9.327, 18.202], [5.935, 4.31, 23.827], [7.736, 0.922, 19.521], [8.532, 9.566, 22.74], [2.164, 7.814, 22.444], [0.565, 0.053, 17.468], [6.336, 4.619, 15.938], [2.595, 8.374, 14.689], [5.535, 9.161, 17.074], [2.909, 7.738, 19.522], [9.748, 5.817, 17.034], [7.951, 7.306, 15.766], [1.33, 7.694, 13.683], [8.837, 5.76, 11.363], [8.539, 3.674, 16.6], [-0.218, 9.515, 15.606], [7.25, 2.328, 14.294], [4.39, 5.566, 16.478], [9.931, 1.351, 16.276], [8.934, 6.248, 20.61], [7.426, 5.662, 11.758], [3.157, 6.978, 17.452], [3.994, 7.909, 13.378], [2.95, 3.928, 12.146], [5.787, 6.375, 17.527], [0.204, 3.642, 16.813], [3.72, 9.685, 16.564], [4.433, 4.377, 18.503], [4.696, 2.647, 16.535], [6.215, 10.091, 19.911], [7.809, 7.597, 18.746], [4.75, 9.984, 14.892], [0.918, 7.362, 19.957], [2.336, 6.738, 12.769], [9.615, 8.139, 19.589], [0.617, 6.552, 14.576]]}, "run_times": ["melt and quench of 2 cells with the learned potential PET-MAD, 64 runs (172 atoms): 2,895 to 4,950 s each on 4 vCPUs (AMD EPYC, Intel Xeon).", "r²SCAN relaxation, 128 runs (172 atoms): 465 to 4,455 s each on 16 vCPUs (AMD EPYC, Intel Xeon).", "HSE06 single point, 4 runs (172 atoms): 569 to 924 s each on 16 vCPUs (AMD EPYC)."]}